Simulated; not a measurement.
{"formula": "LaSc3(BO3)4", "space_group": "C2/c", "property": "lattice thermal conductivity", "of": {"temperature_K": 600}, "method": {"name": "the phonons' Boltzmann equation with three-phonon, four-phonon and isotope scattering, and wave-like tunnelling between branches, on forces from r²SCAN", "program": "The DFT code, phono3py 4.13 and FourPhonon 1.3, with our own scripts for the force constants", "known_error": "In our test of r²SCAN near 300 K on 7 crystals with such strongly damped phonons, it was typically a factor of 1.4 from the measured value, and mostly too low."}, "notes": ["The conductivity is a mean over directions, for the perfect lattice as it is at 0 K, whether or not that survives to this temperature.", "The force constants were fitted to the forces in 70 randomly displaced supercells, with Born charges found by perturbation theory with r²SCAN.", "The strongest bonds set the cubic forces' share, which says little of a loosely held atom.", "The carriers' medians are weighted by the heat that each mode carries, and that of the free path needn't be the product of the other two. These medians follow whichever modes still carry the heat, so more scattering can raise them.", "Branches are counted from the lowest at each wavevector.", "The phonons' mesh has 150 wavevectors, and a listed mode's share of the heat is that of all its equivalent wavevectors together. The modes nearest Γ also stand for the longer waves that the mesh misses, so their shares, and those of the lowest frequencies, depend on the mesh. The four-phonon rates are sampled at random, so the lifetime and share of a mode that is scattered mostly that way can be far off.", "Tunnelling between branches is in the conductivity, and is left out of the shares of the heat and of the medians.", "An element's sites are numbered in the order in which the structure lists them.", "Wavevectors q are in the reciprocal axes of the conventional cell.", "The remaining notes are on the crystal's structure and ground state.", "The gap in r²SCAN is typically 20 to 30% too narrow, by our tests."], "caution": "Some of these results are doubtful; see the notes after them.", "values": {"conductivity_W_per_m_K": 2.0, "conductivity_by_axis_W_per_m_K": {"a": 1.9, "b": 2.3, "c": 1.6}, "principal_conductivities_W_per_m_K": [1.5, 2.1, 2.3], "isotopically_pure_conductivity_W_per_m_K": 2.0, "conductivity_in_100_nm_grains_W_per_m_K": 1.9, "conductivity_by_axis_within_one_100_nm_grain_W_per_m_K": {"a": 1.8, "b": 2.2, "c": 1.6}, "frequency_below_which_heat_is_carried_in_100_nm_grains_cm-1": {"50%": 112, "90%": 412}, "percent_of_heat_by_the_lowest_three_branches_in_100_nm_grains": 31, "lattice_thermal_diffusivity_mm2_per_s": 0.62, "isochoric_heat_capacity_MJ_per_m3_K": 3.16, "heat_carriers": {"median_free_path_nm": 2.4, "median_speed_km_per_s": 2.3, "median_lifetime_ps": 1.0, "percent_of_heat_capacity_that_carries_half_the_heat": 2.6}, "frequency_below_which_heat_is_carried_cm-1": {"50%": 103, "90%": 392}, "percent_of_heat_by_frequency_cm-1": {"0 to 100": 49, "100 to 200": 26, "200 to 300": 11, "300 to 400": 4, "400 to 500": 4, "500 to 600": 0, "600 to 700": 0, "over 700": 5}, "percent_of_heat_by_branch": {"1": 14, "2": 17, "3": 4, "4": 4, "5": 2, "6": 3, "7 to 120": 56}, "modes_that_carry_the_most_heat": [{"branch": 2, "at": "q = (0, 1/5, 0)", "equivalent_wavevectors": 2, "frequency_cm-1": 33, "speed_km_per_s": 4.6, "lifetime_ps": 7.8, "percent_of_heat": 2.8}, {"branch": 2, "at": "q = (1/5, 0, 0)", "equivalent_wavevectors": 2, "frequency_cm-1": 41, "speed_km_per_s": 4.0, "lifetime_ps": 7.0, "percent_of_heat": 2.7}, {"branch": 2, "at": "q = (1/5, 1/5, 0)", "equivalent_wavevectors": 4, "frequency_cm-1": 43, "speed_km_per_s": 3.5, "lifetime_ps": 5.5, "percent_of_heat": 2.7}, {"branch": 1, "at": "q = (1/5, 0, 0)", "equivalent_wavevectors": 2, "frequency_cm-1": 35, "speed_km_per_s": 3.8, "lifetime_ps": 6.4, "percent_of_heat": 2.2}, {"branch": 2, "at": "q = (0, 1/5, 1/3)", "equivalent_wavevectors": 4, "frequency_cm-1": 47, "speed_km_per_s": 3.5, "lifetime_ps": 3.7, "percent_of_heat": 1.9}, {"branch": 7, "at": "q = (0, 0, 1/3)", "equivalent_wavevectors": 2, "frequency_cm-1": 76, "speed_km_per_s": 4.9, "lifetime_ps": 2.8, "percent_of_heat": 1.9}, {"branch": 1, "at": "q = (1/5, 0, −1/3)", "equivalent_wavevectors": 2, "frequency_cm-1": 35, "speed_km_per_s": 3.2, "lifetime_ps": 7.0, "percent_of_heat": 1.9}, {"branch": 1, "at": "q = (0, 1/5, 1/3)", "equivalent_wavevectors": 4, "frequency_cm-1": 43, "speed_km_per_s": 3.2, "lifetime_ps": 4.1, "percent_of_heat": 1.8}], "heat_capacity_weighted_anharmonic_linewidth_percent_of_frequency": 4.6, "cubic_forces_at_classical_thermal_displacements_percent_of_harmonic": 19, "four_phonon_percent_of_heat_carrying_phonons_scattering": 29, "tunnelling_percent_of_conductivity": 50}, "structure": {"cell": {"a": 7.732, "b": 9.886, "c": 12.071, "beta": 105.32}, "sites": [["La", "4e", 0, 0.0372, 0.25], ["Sc", "4e", 0, 0.575, 0.25], ["Sc", "8f", 0.0487, 0.2509, 0.5258], ["B", "8f", 0.2014, 0.3056, 0.2258], ["B", "8f", 0.246, 0.025, 0.0002], ["O", "8f", 0.0684, 0.24, 0.1468], ["O", "8f", 0.0994, 0.0922, 0.9334], ["O", "8f", 0.11, 0.4063, 0.9313], ["O", "8f", 0.1634, 0.2717, 0.7061], ["O", "8f", 0.2025, 0.4428, 0.2417], ["O", "8f", 0.245, 0.1145, 0.4935]], "relaxed_in": "r²SCAN", "starting_structure": "a measured one from the Crystallography Open Database"}, "ground_state": {"method": "r²SCAN", "program": "dft", "energy_above_hull_meV_per_atom": 0, "magnetic_order": "none"}, "notes_on_the_results": {"notes": ["The direction of the lowest principal value lies 21° from c.", "The conductivity would be 28% higher without four-phonon scattering, and unchanged in the relaxation-time approximation.", "Our own correction for the longest sound waves, which phono3py's mesh samples poorly, gives 6% of the conductivity.", "The grains' walls are taken to scatter every phonon. The conductivity in grains includes 0.98 W/(m K) of tunnelling, which was calculated again with the walls' scattering added to the modes' widths. The values by axis within one grain include tunnelling.", "Tunnelling isn't calculated again for the mean values without four-phonon scattering and with one isotope of each element, but is held at 0.98 W/(m K).", "By the fitted force constants, the lowest optical mode at Γ is 44 cm⁻¹, with 45% of its kinetic energy on O (11% on O4), 33% on La and 18% on Sc (18% on Sc2); and the lowest mode of the waves that double the cell, at q = (0, 0, 1/2), is 33 cm⁻¹, with 51% of its kinetic energy on La, 28% on O and 17% on Sc. Under 40 cm⁻¹ the fit can be off by tens of cm⁻¹, and can hide a weak instability. A mode can be low because its atoms are heavy, so these shares needn't show which atom is held most loosely.", "At 600 K its phonons are strongly damped. Heat then also shifts their frequencies, which is left out, and can change the value by a third or more.", "A separate calculation of its harmonic spectrum, by frozen waves, found no imaginary mode at its own wavevectors.", "The remaining notes are on the crystal's structure and ground state.", "The crystal's relaxation began in space group Cc with 40 atoms in the primitive cell, and ended within 0.03 Å of the higher symmetry of space group C2/c."]}, "run_times": {"this_property": ["Drawing of randomly displaced supercells: 6 s on 4 vCPUs (AMD EPYC).", "r²SCAN single point, 74 runs: from 6 s (120 atoms, 2 k-points) to 94 s (200 atoms, 6 k-points) on 16 vCPUs, summing to 26 min.", "r²SCAN DFPT permittivity and Born charges with their ground state (40 atoms, 24 k-points, further k-points of its own for the field's response): 39 s on 16 vCPUs (Intel Xeon).", "phono3py and FourPhonon, phonon Boltzmann transport with three-phonon scattering and randomly sampled four-phonon processes, after a fit of force constants to given forces (40 atoms, 150 three-phonon q-points): 17 min on 16 vCPUs (AMD EPYC).", "Together these used 12 vCPU-hours."]}}